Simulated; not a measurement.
{"property": "core-level binding energies and their shifts (XPS)", "surface": "amorphous SiO₂ with 4.1 OH per nm²", "species": "MeNH2 (methylamine), adsorbed whole. No atom of it is within bonding distance of the surface. It donates 1 hydrogen bond and accepts 1 hydrogen bond.", "structure_from": "r²SCAN+rVV10 in our DFT code relaxed it, after a search with a learned potential. It's the lowest structure found in which the adsorbate stays whole, and its reactions, which may lead lower, weren't searched for. In that functional it lies at -1.00 eV from the clean slab and the free adsorbate.", "series": ["Core levels after adsorption of ammonia and the methylamines on amorphous SiO₂ with 4.1 OH per nm², changing the number of methyl groups", "Core levels after adsorption of ammonia and the primary amines, RNH2, on amorphous SiO₂ with 4.1 OH per nm², changing the group R", "Core levels after adsorption of MeNH2 on hydroxylated amorphous oxides, changing the oxide", "Core levels after adsorption of MeNH2 on hydroxylated SiO₂, changing its form and face", "Core levels after adsorption of MeNH2 on the metals, nitrides and oxides that meet in selective deposition, changing the surface"], "slab": "The slab was cut from a glass that the learned potential PET-MAD-S 1.6 quenched from the melt, and that r²SCAN+rVV10 relaxed to zero stress. Its lower part is held, and the cut bonds there are capped with H or OH. That potential chose which silanols to condense, and annealed the top, and r²SCAN+rVV10 then chose among several forms. Here its cell has 60 O, 29 Si, 17 H, C and N in all, on 1.45 nm², which makes 0.69 of the added species per nm². This is one patch of 1.5 nm² of one glass, whose sites differ from each other and from other patches'. It has strained small rings, and hollows about 5 Å deep. The clean face is metastable, as a rearranged form of a slab of 101 atoms lies about 1.6 eV lower in r²SCAN+rVV10.", "definition": "A binding energy is the energy that takes one electron out of that atom's core shell, with the other electrons relaxed and the nuclei held, as in the main line of an X-ray photoelectron spectrum (XPS). It counts from the clean face's vacuum level, with the substrate's own lines held where they are on the clean face, as spectra are aligned in practice. A measured spectrum counts from the sample's Fermi level, and so lies several eV lower, so it's the distances between the lines here, the substrate's included, that compare with one. A shift is this line less the other, so that a positive one is a higher binding energy. Its initial-state part is the change in the depth of the shell's Kohn–Sham level without a hole, and its final-state part is the rest, which is negative where the hole is better screened. Satellites, multiplets and vibrations are left out.", "method": "Plane-wave PAW DFT in VASP 6.6.1, in r²SCAN, HSE06 and PBEsol, all on that one structure, with a cutoff of 450 eV, real-space projectors, Gaussian smearing of 0.05 eV, the Γ point, and the Coulomb kernel cut off across the vacuum. The PAW files are O, Si_GW, H, C and N_GW. Each energy is the difference of two self-consistent total energies, with and without the hole (ΔSCF). The hole is spherical and has no spin, and the rest of the core is frozen. The runs have no spin. The electron leaves the slab. Our own classical correction turns the thin slab, with a hole in every cell, into a thick solid with one hole. It treats the hole as a charge in a layered dielectric (after Komsa and Pasquarello, Phys. Rev. Lett. 110, 095505, 2013), whose permittivity is the slab's own answer to a field in r²SCAN. With a hole the bands' fillings are held, with few or no empty bands, so VASP's warnings of too few bands and of their order are expected. The energy is minimised until a step gains under 3 meV, or for at most 16 steps (twice, if those still gain over 30), in PBEsol from the ground state's orbitals, and then in each other functional from the last one's. That aims at the state which grows out of the ground state, though where the hole pulls an empty level down, electrons can drift into it. Charges are Bader's, from critic2, and count the hole's own. They're only a rough guide to a shift, since a hole makes its atom's basin swell, and the border between two atoms of one element moves easily. So a species' gain of Bader electrons overstates what the hole draws from the slab, most of all where its atom is bonded to the surface. A bond here is a distance within about 0.4 Å of the sum of two covalent radii.", "scale": "The calculation gives only differences, so each functional is made to match one measured line of each element, which no shift depends on: N 1s at 405.52 eV in NH3 gas (as given by Jana and Herbert, 2023); C 1s at 290.84 eV in CH4 gas (as given by Wang and Chong, 2025); O 1s at 539.9 eV in H2O gas (as given by Ozaki et al., 2016); Si 2p3/2 at 107.1 eV in SiH4 gas (our estimate from the 107.3 eV that Ozaki et al., 2016 give for Si 2p, which we take for the doublet's centre).", "known_errors": "Our lab check was on OH, water and small molecules on oxides, half of them on TiO₂. r²SCAN missed 14 measured shifts between two lines of one element in one sample by 0.30 eV on average, or 11% of their mean size (HSE06 by 0.31 eV and PBEsol by 0.29 eV), and by 1.1 at most, and had the right sign in 14 of the 14 of 0.2 eV or more. It missed 4 distances between lines of unlike elements by 0.34 eV on average, or 0.16% (HSE06 by 0.26 eV and PBEsol by 0.53 eV), and by 0.5 at most. That met our own marks. It had no case like this one, with such a species on this sort of substrate, so these values' errors may be larger. On the molecules by which we chose the PAW files, r²SCAN's shifts differed on average from those of all-electron PySCF, whose whole core relaxes, by 0.04 eV for N (1%; 8 molecules; 0.02 eV in the final-state part alone), 0.05 eV for C (1%; 10 molecules; 0.03 eV in the final-state part alone), 0.03 eV for O (2%; 8 molecules; 0.05 eV in the final-state part alone) and 0.18 eV for Si (7%; 6 molecules; 0.11 eV in the final-state part alone). In tests on a few insulators and semiconductors, a line moved by 0.03 eV on average and 0.16 at most with the holes twice as far apart, at the same coverage (21 holes, in PBEsol); by 0.03 eV on average and 0.10 at most with a thicker slab (9 holes, in PBEsol); by 0.01 eV on average and 0.08 at most with a finer k-mesh (15 holes, in PBEsol); by 0.03 eV on average and 0.13 at most with a cutoff of 600 eV and exact projectors (9 holes, in r²SCAN). Between our thin slabs of one compound, the distance of the substrate's own lines from each other varies by up to about 0.4 eV (0.7 in SrTiO₃). No shift of a surface species from a free molecule was checked against measurements, and such a one also has the error of the face's vacuum level. The lines are for this coverage, and include the field of the species in the other cells. In three PBEsol tests outside metals, a quarter of the coverage moved a line by 0.14 to 0.37 eV, or 14 to 27% of the species' change to the vacuum level. A line also depends on its structure: bonds 0.02 Å shorter moved one molecule's Hf 4f by 0.22 eV.", "substrate": {"about": "Its own lines are of a hole on one atom near the clean slab's middle, which is only 5 Å under its outermost atoms, moved by their initial-state shifts to the mean of that element's atoms there.", "binding_energy_eV": {"Si 2p3/2": {"r²SCAN": 108.86, "HSE06": 108.91, "PBEsol": 108.59}, "O 1s": {"r²SCAN": 538.2, "HSE06": 538.17, "PBEsol": 538.16}}, "standard_deviation_of_those_atoms'_levels_in_r²SCAN_eV": {"Si": 0.18, "O": 0.16}, "electronic_permittivity_in_the_slab's_middle_in_r²SCAN": 2.3, "change_of_the_vacuum_level_from_the_clean_face's_in_r²SCAN_eV": -0.05}, "lines": [{"line": "N 1s", "atom": "N1", "which_is": "N in MeNH2 (which has no bond to the surface), bonded to 2 H and C", "atoms_like_it_with_itself": 1, "bond_lengths_ang": {"H": [1.02, 1.02], "C": [1.47]}, "hydrogen_bonds": ["accepted from O, 1.47 Å from the H", "donated to O, 2.08 Å from the H"], "height_over_the_clean_face's_outermost_heavy_atom_ang": -0.5, "binding_energy_eV": {"r²SCAN": 405.46, "HSE06": 405.47, "PBEsol": 405.45}, "shifts": [{"from": "free MeNH2's N bonded to 2 H and C", "eV": {"r²SCAN": 0.36, "HSE06": 0.36, "PBEsol": 0.3}, "initial-state_part_in_r²SCAN_eV": 1.52, "final-state_part_in_r²SCAN_eV": -1.16}], "in_r²SCAN": {"bader_charge_without_and_with_the_hole_e": [-1.22, -1.24], "species'_gain_of_bader_electrons_with_the_hole": 0.16, "correction_for_the_hole's_images_already_included_eV": 2.31}}, {"line": "C 1s", "atom": "C2", "which_is": "C in MeNH2 (which has no bond to the surface), bonded to 3 H and N", "atoms_like_it_with_itself": 1, "bond_lengths_ang": {"H": [1.09, 1.09, 1.09], "N": [1.47]}, "height_over_the_clean_face's_outermost_heavy_atom_ang": 0.5, "binding_energy_eV": {"r²SCAN": 291.74, "HSE06": 291.76, "PBEsol": 291.69}, "shifts": [{"from": "free MeNH2's C bonded to 3 H and N", "eV": {"r²SCAN": 0.13, "HSE06": 0.14, "PBEsol": 0.07}, "initial-state_part_in_r²SCAN_eV": 0.86, "final-state_part_in_r²SCAN_eV": -0.73}], "in_r²SCAN": {"bader_charge_without_and_with_the_hole_e": [0.32, -0.76], "species'_gain_of_bader_electrons_with_the_hole": 0.08, "correction_for_the_hole's_images_already_included_eV": 2.41}}], "agreement_of_the_functionals": {"shifts_whose_sign_they_agree_on": 1, "shifts_whose_sign_they_disagree_on": 0, "other_shifts_within_0.1_eV_of_zero_in_one_or_more": 1, "their_mean_span": "0.06 eV, or 24% of the shifts' mean size"}, "structure": {"about": "In Å, with z along the outward normal. The atoms with lines are numbered, and the rest of the species and the slab's nearest atoms follow.", "cell_ang": [[12.048, 0.0, 0.0], [-0.184, 12.041, 0.0], [0.0, 0.0, 22.0]], "atoms": ["N1 0.00 0.00 0.00", "C2 1.03 0.23 1.03", "H 1.81 -0.53 1.03", "H 1.49 1.21 0.86", "H 0.55 0.25 2.01", "H -0.44 -0.91 0.12", "H 0.43 -0.01 -0.92", "H -1.04 1.03 0.07", "O -1.67 -2.58 0.11", "O 0.80 1.07 -2.98", "O -1.80 1.80 0.14", "H -1.77 -3.18 0.86", "O 1.06 -1.57 -3.41", "O -2.18 -1.67 -2.23", "Si 0.41 -0.18 -3.98", "Si -2.63 -2.81 -1.19", "Si 0.28 2.64 -2.90", "O -1.23 2.68 -2.32", "O -1.20 -0.21 -4.09"]}, "run_times": ["the ground state of a slab in VASP, in PBEsol and then r²SCAN and then HSE06, with its answer to a field (108 atoms): 1,152 s on 16 vCPUs (AMD EPYC).", "a core hole of a slab in VASP, in PBEsol and then r²SCAN and then HSE06, 2 runs (108 atoms): 542 to 879 s each on 16 vCPUs (Intel Xeon)."]}